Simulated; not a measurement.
{"formula": "C12H12CuN10O6", "space_group": "P-1", "property": "refractive index and optical absorption", "method": {"name": "r²SCAN+rVV10 by independent particles, moved to HSE06's gap, without excitons, local fields, phonons or spin–orbit coupling", "program": "dft", "known_error": "We have no test on magnets, and in our tests on 54 other crystals with direct gaps over 1.2 eV, it missed the refractive index measured below the gap by 3% on average."}, "notes": ["The onsets share the error of HSE06's gap. In our tests on nine magnetic oxides of copper, HSE06's gap was always wider than the measured one, by 1.4 eV on average.", "Coordinates of k are in the reciprocal axes of the conventional cell.", "The remaining notes are on the crystal's structure and ground state.", "Without a U, the gap in r²SCAN+rVV10 of a compound with moments on an open d shell can be several times too narrow.", "r²SCAN+rVV10 can choose the wrong magnetic order, or give one to a crystal that really has none."], "caution": "Some of these results are doubtful; see the notes after them.", "structure": {"cell": {"a": 7.113, "b": 7.863, "c": 7.891, "alpha": 85.44, "beta": 68.88, "gamma": 76.95}, "sites": [["Cu", "1a", 0, 0, 0], ["C", "2i", 0.0535, 0.2553, 0.4967], ["C", "2i", 0.1138, 0.6817, 0.5581], ["C", "2i", 0.1254, 0.7581, 0.7055], ["C", "2i", 0.1891, 0.0515, 0.2527], ["C", "2i", 0.2079, 0.1189, 0.401], ["C", "2i", 0.3128, 0.6991, 0.758], ["O", "2i", 0.1456, 0.3515, 0.8815], ["O", "2i", 0.2573, 0.0727, 0.8184], ["O", "2i", 0.4522, 0.2545, 0.6869], ["N", "2i", 0.0249, 0.1106, 0.2023], ["N", "2i", 0.2683, 0.7384, 0.9502], ["N", "2i", 0.2759, 0.612, 0.0508], ["N", "2i", 0.2804, 0.5078, 0.1577], ["N", "2i", 0.2841, 0.2313, 0.7969], ["H", "2i", 0.0621, 0.3143, 0.6124], ["H", "2i", 0.2371, 0.5755, 0.4867], ["H", "2i", 0.3063, 0.9464, 0.1719], ["H", "2i", 0.3404, 0.0627, 0.4392], ["H", "2i", 0.374, 0.5602, 0.7296], ["H", "2i", 0.4298, 0.7709, 0.6769]], "relaxed_in": "r²SCAN+rVV10", "starting_structure": "a measured one from the Crystallography Open Database"}, "values": {"refractive_index_at_long_wavelengths": 1.74, "electronic_permittivity": 3.03, "refractive_index_at_589_nm": 1.77, "refractive_index_at_589_nm_by_polarisation": {"at 29° from a": 1.69, "at 38° from c": 1.76, "at 47° from b": 1.86}, "birefringence_at_long_wavelengths": 0.16, "birefringence_at_589_nm": 0.167, "abbe_number": 34, "onset_of_direct_absorption_at_1_per_μm_eV": 4.4, "onset_above_band_gap_eV": 0.54, "onset_of_direct_absorption_at_10_per_μm_eV": 4.44, "direct_absorption_at_589_nm_per_μm": 0, "efficiency_of_an_ideal_solar_cell_0.5_μm_thick_by_direct_absorption_percent": 0.0}, "ground_state": {"method": "r²SCAN+rVV10", "program": "dft", "energy_above_hull_meV_per_atom": 492, "magnetic_order": "ferromagnetic", "kind_of_order_is_decided_in_this_method": false}, "notes_on_the_results": {"notes": ["Every transition is moved up by 2.22 eV, which makes the least direct gap 3.91 eV, as in HSE06. The band gap in HSE06 is 3.86 eV, and without a phonon or the flip of a spin nothing is absorbed between the two.", "The transition across r²SCAN+rVV10's least direct gap, at a point near k = (0.37, 0.39, −0.33), is forbidden or nearly so: its Kane energy 2|p|²/m is under 0.01 eV. No transition at that point up to 3.0 eV higher has a mean Kane energy of 1 eV.", "Direct absorption that is under 1 per μm, but can still matter in a thick piece, begins at the least direct gap of 3.91 eV.", "Some polarisation reaches 1 per μm at 4.39 eV, and at 5.55 eV all of them do, a spread of 1.16 eV. The first polarisation lies at 48° from a and the last at 36° from c, 57° apart. In between, the strongest absorption falls back to 0.34 per μm, at 5.37 eV.", "Up to 11 eV, the mean ε₂, smoothed by 0.1 eV, has peaks of 0.89 at 4.5 eV, 0.56 at 5.7 eV and 6.3 at 7.8 eV.", "The shift exceeds the gap that it corrects, so the strength of the absorption near the edge is uncertain. Where that absorption is strong, the index is uncertain too, even at long wavelengths. In a magnet one shift for all transitions is crude, and those within an ion's own shell, which colour many such crystals, are missing. Local fields, which are strong in a molecule or a molecular ion, would lower the index most along its bonds, and can halve the birefringence, though they hardly changed a carbonate's.", "The remaining notes are on the crystal's structure and ground state.", "Its volume ends 5% smaller than in the measured structure from which it began. The calculation leaves out thermal and zero-point expansion.", "The magnetic order is undecided, since the lowest states are too close to rank with confidence. The spins lie 7.1 Å or more apart and hardly couple, so they would be paramagnetic at all but the lowest temperatures."]}, "run_times": {"this_property": ["HSE06 single point with band energies (41 atoms, 3×3×3 k-mesh, bands at 9 k-points, spin-polarised): 69 s on 16 vCPUs (AMD EPYC).", "r²SCAN+rVV10 single point with independent-particle optics (41 atoms, 120 k-points, 60-point k-mesh for the optics, 182 bands, k·p interpolation between the k-points, spin-polarised): 1.8 min on 16 vCPUs (Intel Xeon).", "r²SCAN+rVV10 single point with independent-particle optics (41 atoms, 120 k-points, 1 k-point for the optics, 54 empty bands, spin-polarised): 84 s on 16 vCPUs (AMD EPYC).", "Together these used 69 vCPU-minutes."]}}